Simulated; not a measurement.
{"formula": "Mn2CoSi", "space_group": "F-43m", "property": "magnetic ground state among collinear orders", "method": {"name": "r²SCAN", "program": "dft", "known_error": "On metals of V to Ni other than oxides and halides in our tests, it told rightly whether a magnet has a net moment or is an antiferromagnet in 82 of 96, made strong magnets' net moments 14% too large on average, and gave moments to 13 of 22 that have no magnetic order. Its competing phases and elements may have used one too. Put on one zero, their energies agreed within 0.13 meV per atom in nine of ten, but about one magnetic run in fifty ended in another state."}, "notes": ["The moments are spins alone, and a site's is that within a sphere whose radius is about 0.4 of its atom's shortest bond.", "A label such as Mn1 counts that element's sites, in the structure's order.", "The polarisation is averaged over about 0.1 eV.", "r²SCAN puts the magnetic metals Cr, Fe and Co too low in energy beside many of their compounds, so one that has been made can seem unstable, most of all where that element is among its competing phases.", "r²SCAN can give a metal moments that are too large, or that the real one lacks, and can choose the wrong order.", "r²SCAN's large moments on Mn made several metals' volumes over 5% too large in our tests."], "caution": "Some of these results are doubtful; see the notes after them.", "structure": {"cell": {"a": 5.637}, "sites": [["Mn", "4a", 0, 0, 0], ["Mn", "4c", 0.25, 0.25, 0.25], ["Co", "4b", 0.5, 0.5, 0.5], ["Si", "4d", 0.75, 0.75, 0.75]], "relaxed_in": "r²SCAN", "starting_structure": "a calculated one from the Materials Project"}, "values": {"magnetic_order": "ferrimagnetic", "kind_of_order_is_decided_in_this_method": true, "net_moment_μB_per_formula_unit": 3.0, "magnetisation_T": 0.78, "site_moments_μB": {"Mn1": -1.38, "Mn2": 3.08, "Co": 1.32, "Si": 0.04}, "spin_polarisation_at_fermi_level_percent": 100, "whole_band_gap_of_the_insulating_spin_eV": 1.13, "list_of_orders": [{"order": "the ground state's order (spins opposed in all of the Mn1–Mn2 pairs at 2.44 Å and all of the Co–Mn1 pairs at 2.82 Å)", "energy_meV_per_magnetic_atom": 0}, {"order": "spins opposed in 3/4 of the Mn1–Mn2 pairs at 2.44 Å and half of the Co–Mn1 pairs at 2.82 Å", "energy_meV_per_magnetic_atom": 59}, {"order": "spins opposed in half of the Mn1–Mn2 pairs at 2.44 Å and 2/3 of the Co–Mn1 pairs at 2.82 Å (0.9 μB on Co)", "energy_meV_per_magnetic_atom": 140}]}, "ground_state": {"method": "r²SCAN", "program": "dft", "energy_above_hull_meV_per_atom": 71}, "notes_on_the_results": {"notes": ["By their coarse meshes of k-points, the list's energies can be several meV off.", "Spins are opposed in all of the Mn1–Mn2 pairs at 2.44 Å and in all of the Co–Mn1 pairs at 2.82 Å.", "This is the lowest state found from 15 collinear starts. The list's distances and energies, per Mn or Co atom, are from rougher runs with fewer k-points, on the structure relaxed from parallel spins. Some spins of a parallel start turned over by themselves, so there is no relaxed parallel state to compare with. One of the rougher runs did end with its spins parallel (2.8 μB on Mn), at +243 on the list's scale. The list leaves out further states, from +141 up.", "It is a half-metal, with its gap in the minority spin."]}}